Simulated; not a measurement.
{"formula": "FeNiCu", "space_group": "Imm2", "property": "optical response and colour of a metal", "method": {"name": "r²SCAN", "program": "dft", "known_error": "In our tests on 21 metals, its reflectance near 633 nm missed the measured one by 4 percentage points in the median, but by 19 to 28 in copper, TiN and AuAl₂, and in an earlier test by 38 in VN."}, "notes": ["The spectrum is that of independent particles, without local fields or spin–orbit coupling. The free electrons' damping isn't calculated, but taken as 0.1 eV. The transitions between bands are smeared by 0.1 eV, and their lifetimes, which would smooth peaks and dips, are left out.", "A reflectance is a flat surface's at normal incidence, and the colour is that of its mirror reflection in daylight. They and ε are means over polarisations. The film is free-standing and has that mean ε, and the sunlight is AM1.5G. The sphere is far smaller than the wavelength, and a value for a range is a mean over photon energy.", "r²SCAN puts the filled d bands of Cu too high, so any transitions from them begin too low, in a true metal by some tenths of an eV. These are the figures of the magnetic order that is given, and can change much with that order. The plasma energy and colour can be far off if the moments are false.", "The lowest plasmon is taken as the first energy at which ε₁ rises through zero with an ε₂ under 2, or under 5 if that zero is sharp. The strongest peak of energy loss can lie far higher. Over 8 eV ε₁ often grazes zero, so the plasmon can be many eV wide, and another zero could have counted. Its energy hasn't been tested against measurement.", "The remaining notes are on the crystal's structure and ground state.", "r²SCAN puts the magnetic metals Cr, Fe and Co too low in energy beside many of their compounds, so one that has been made can seem unstable, most of all where that element is among its competing phases.", "r²SCAN can give a metal moments that are too large, or that the real one lacks, and can choose the wrong order."], "values": {"unscreened_plasma_energy_of_free_electrons_eV": 6.88, "least_unscreened_plasma_energy_over_polarisations_eV": 6.4, "polarisation_of_plasmon_and_onset": "along a", "lowest_plasmon_eV": 11.65, "interband_onset_eV": null, "reflectance_percent": {"450 nm": 61, "550 nm": 61, "633 nm": 60, "650 nm": 60}, "permittivity_at_633_nm": {"ε1": -3.6, "ε2": 25}, "interband_ε2": {"0.5 eV": 13, "0.75 eV": 15, "1 eV": 21, "1.25 eV": 19, "1.5 eV": 21, "2 eV": 24, "3 eV": 14, "5 eV": 6.0}, "plasmonic_quality_−ε1/ε2_at_633_nm": 0.14, "colour_CIELAB": {"L*": 82, "a*": -1, "b*": 0, "C*": 1}, "sunlight_absorbed_by_an_opaque_piece_percent": 34, "daylight_through_a_10_nm_film_percent": 18, "width_of_hyperbolic_range_eV": 0.0, "absorption_of_a_small_sphere_in_water_um2_per_um3": {"400 to 700 nm": 14, "700 to 1350 nm": 5.5}, "mean_interband_ε2_from_800_to_2500_nm": 18}, "structure": {"cell": {"a": 2.523, "b": 3.546, "c": 7.561}, "sites": [["Fe", "2a", 0, 0, 0], ["Ni", "2a", 0, 0, 0.3362], ["Cu", "2a", 0, 0, 0.6709]], "relaxed_in": "r²SCAN", "starting_structure": "a calculated one from the Alexandria database"}, "ground_state": {"method": "r²SCAN", "program": "dft", "energy_above_hull_meV_per_atom": 69, "magnetic_order": "ferromagnetic"}, "notes_on_the_results": {"notes": ["The free electrons' plasma energy is 6.88 eV (7.5 along a, 6.7 along b and 6.4 along c). The plasmon is given for light polarised along a, where the crystal conducts best. With the transitions between bands, the lowest plasmon lies at 11.65 eV, where that polarisation's ε₁ rises through zero and ε₂, with the free electrons' part, is 1.7.", "Up to 8 eV, the mean ε₂ of the transitions between bands has local peaks of 25 at 1.9 eV and 4.9 at 7.0 eV. For light polarised along a, the ε₂ of the transitions between bands is already over 1 at 0.3 eV, the lowest energy that is looked at, so no onset is given. A clear window, in which it stays under 1 just above the plasmon, is looked for only where the plasmon lies under 5 eV.", "The absorption of a small sphere of it in water has no strong, clear peak between 0.5 and 5 eV, but rises to 88 μm² per μm³ by 5 eV. The sphere's plasmon needs ε₁ near −3.5 and a small ε₂.", "From 1.34 eV to 1.77 eV, ε₁ is negative for one polarisation and positive for another, and that is the widest of several such stretches. But to count as hyperbolic it has to be larger in size than ε₂ in both, and no such range is 0.05 eV wide. Within that stretch it comes nearest at 1.51 eV, where ε is −3.4 + 21i along a, −8.1 + 20i along b and 3.0 + 27i along c."]}, "run_times": {"this_property": ["r²SCAN single point with independent-particle optics (3 atoms, 6,561 k-points, 52 bands, k·p interpolation between the k-points, spin-polarised): 2.1 min on 16 vCPUs (Intel Xeon)."]}}